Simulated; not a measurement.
{"formula": "V4Cr2Ga", "space_group": "R-3m", "property": "altermagnetism and spin splitting", "method": {"name": "r²SCAN", "program": "dft", "known_error": "Its classing of a given order agreed with a second analysis for all 137 antiferromagnets in our tests, so it is as sure as the calculated order and structure."}, "notes": ["These values belong to the calculated collinear order, which may well not be the real one, and another order would have others.", "The remaining notes are on the crystal's structure and ground state.", "r²SCAN puts the magnetic metals Cr, Fe and Co too low in energy beside many of their compounds, so one that has been made can seem unstable, most of all where that element is among its competing phases.", "r²SCAN can give a metal moments that are too large, or that the real one lacks, and can choose the wrong order."], "structure": {"cell": {"a": 4.262, "c": 18.062}, "sites": [["V", "6c", 0, 0, 0.2844], ["V", "6c", 0, 0, 0.4262], ["Cr", "6c", 0, 0, 0.1449], ["Ga", "3a", 0, 0, 0]], "relaxed_in": "r²SCAN", "starting_structure": "a calculated one from the Alexandria database"}, "values": {"is_altermagnet": false, "largest_spin_moment_within_a_sphere_μB": 2.26}, "ground_state": {"method": "r²SCAN", "program": "dft", "energy_above_hull_meV_per_atom": 127, "magnetic_order": "antiferromagnetic"}, "notes_on_the_results": {"notes": ["In the calculated order, spins are opposed in all of the Cr–V1 pairs at 2.52 Å and in none of the V1–V2 pairs at 2.56 Å. An element's sites are numbered as they come in the structure. The real crystal's pattern can be another.", "It isn't an altermagnet, since an inversion takes one spin's atoms to the other's, which makes the two spins' bands the same at every k-point. None of the orders that were searched is one."]}}